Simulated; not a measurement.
{"formula": "NaLiThS3", "space_group": "P2_1/m", "property": "spin–orbit splittings at the band edges", "method": {"name": "r²SCAN with spin–orbit coupling", "program": "dft", "known_error": "In our tests on 11 semiconductors with no atom heavier than tellurium, r²SCAN's split-off energies were typically 5% under the measured ones (in Carrier and Wei, arXiv:cond-mat/0403409), while its gaps are usually too narrow, and its spin splittings have had only one test against measurement (Sakano et al., arXiv:1205.3005)."}, "notes": ["The bands, and so the gap, were made self-consistent with spin–orbit coupling, with no atom moved.", "The crystal has an inversion, which with time reversal keeps every level twofold, so no band's spins are split.", "The remaining notes are on the crystal's structure and ground state.", "The gap in r²SCAN is typically 20 to 30% too narrow, by our tests."], "caution": "The crystal's structure or ground state is in some doubt; see the notes after the results.", "values": {"r²SCAN_gap_without_the_coupling_eV": 2.79, "r²SCAN_gap_with_the_coupling_eV": 2.78, "valence_top_at": "Γ", "conduction_bottom_at": "Γ", "valence_spin_splitting_meV": 0, "valence_spin_splitting_coefficient_α_eV_Å": 0, "conduction_spin_splitting_meV": 0, "conduction_spin_splitting_coefficient_α_eV_Å": 0}, "structure": {"cell": {"a": 6.984, "b": 4.144, "c": 9.566, "beta": 91.3}, "sites": [["Na", "2e", 0.0857, 0.25, 0.1798], ["Li", "2e", 0.8083, 0.25, 0.4811], ["Th", "2e", 0.4071, 0.25, 0.8076], ["S", "2e", 0.0803, 0.25, 0.6591], ["S", "2e", 0.4362, 0.25, 0.3364], ["S", "2e", 0.7261, 0.25, 0.009]], "relaxed_in": "r²SCAN", "starting_structure": "a calculated one from the Alexandria database"}, "ground_state": {"method": "r²SCAN", "program": "dft", "energy_above_hull_meV_per_atom": 47, "magnetic_order": "none"}, "notes_on_the_results": {"notes": ["Without the coupling, neither edge is a threefold level that lies clear of the other bands, so no split-off energy is given.", "The remaining notes are on the crystal's structure and ground state.", "The crystal's relaxation moved far from the starting structure."]}, "run_times": {"this_property": ["r²SCAN+SOC single point with band energies (12 atoms, 36 k-points, with a search for the band edges over many further k-points): 9 s on 16 vCPUs (Intel Xeon)."]}}